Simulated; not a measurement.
{"formula": "MoSeS", "space_group": "R3m", "property": "point defect", "of": {"defect": "Re on Mo's site"}, "method": {"name": "r²SCAN+rVV10 supercell at one k-point, searched from several starting structures in PBEsol, corrected for its size, and set against HSE06's band edges", "program": "VASP 6.6.1, with our DFT code for the band edges and the permittivity, and pydefect 0.10.1 for the correction", "known_error": "Twenty donors' levels were 0.15 eV from measured ones on average, but the seven deeper than 0.1 eV were 0.4 off and the worst 1.4; formation energies were 0.5 eV off for Schottky and Frenkel pairs, nearly all in halides, and a like calculation of neutral oxygen vacancies was 0.8 eV off."}, "notes": ["Charges from +3 to −1 were calculated, in a supercell of 48 atoms whose images lie 9.8 Å apart. There, at one mean-value k-point, away from Γ, VASP relaxed 15 defect structures with PBEsol, and then, with r²SCAN+rVV10, the best at each charge that the defect held. A relaxation stops, often at its first step in the second functional, once it is predicted to gain under 4 meV more in the first or 8 meV in the second, and that gain is counted. One that runs out of steps may have up to 50 meV left. The size correction (after Kumagai and Oba) uses a static permittivity of 6.6 to 16.0 by axis.", "Where Re has a partly filled d or f shell, its levels are less sure, since r²SCAN misplaces such a shell.", "Only the nearest neighbours are listed, so longer bonds may be left out."], "caution": "Some of these results are doubtful; see the notes after them.", "values": {"host_band_gap_eV": 1.38, "stable_charges": [1, 0], "transition_levels": [{"charges": "+1/0", "above_valence_band_eV": 1.19, "below_conduction_band_eV": 0.19}], "formation_energy_with_fermi_level_at_valence_band_top_eV": {"+1": 0.01, "0": 1.2}, "formation_energy_with_fermi_level_in_mid_gap_eV": 0.7, "growth_for_these_energies": {"favours_the_defect": "most", "chemical_potentials_from_elements_at_0_K_eV": {"Re": -0.23, "Mo": -1.11}, "in_equilibrium_with": ["the phases into which the crystal would decompose, in its place", "solid MoS₂ from the Materials Project", "solid Re₂Se₃S from OQMD"]}, "unpaired_electrons": {"+1": 0, "0": 1}}, "structure": {"cell": {"a": 3.241, "c": 19.07}, "sites": [["Mo", "3a", 0, 0, 0], ["Se", "3a", 0, 0, 0.2447], ["S", "3a", 0, 0, 0.4131]], "relaxed_in": "r²SCAN+rVV10", "starting_structure": "a calculated one from the Open Quantum Materials Database"}, "ground_state": {"method": "r²SCAN+rVV10", "program": "our DFT code", "energy_above_hull_meV_per_atom": 7, "magnetic_order": "none"}, "notes_on_the_results": {"notes": ["Aligned by the mean electrostatic potential, HSE06's valence-band top lies 0.24 eV below r²SCAN+rVV10's, and its conduction-band bottom 0.19 eV above r²SCAN+rVV10's, whose gap is 0.94 eV with the supercell's settings. Unless it is said below, a deep level stays put while those edges move, so its depth changes by that edge's shift.", "At a charge of 0 the electron has a wide orbital made of the band's own states, so that electron's energy is counted from the conduction-band bottom, and moves with it from r²SCAN to HSE06.", "At a charge of +1, it has 3 S at 2.39 Å and 3 Se at 2.51 Å, where Mo had 3 S at 2.41 Å and 3 Se at 2.52 Å. At a charge of 0, with one unpaired electron, it has 3 S at 2.39 Å and 3 Se at 2.52 Å, where Mo had 3 S at 2.41 Å and 3 Se at 2.52 Å.", "These energies put the crystal 7 meV per atom above its competing phases of other formulas, which is within the functional's error, so it is taken as level with them, which narrows the chemical potentials' range or fixes them.", "The following capture's numbers are only for information, and aren't settled, since a carrier has a wide orbital, which so small a cell confines. At a charge of 0 the defect can capture a hole from the valence-band top, which frees 1.19 eV. The atoms then move, by 0.8 amu^½ Å in mass-weighted distance, and give 0.05 eV to phonons, so the emission peaks at 1.14 eV. They relax too little within the cell for the phonons' energy to be told from noise, but by a classical estimate the band is 0.11 eV wide at half its height at 300 K. As it came, that energy is 28 meV, for a Huang–Rhys factor of 1.6, which is only for information. The two states' parabolas cross 7.2 eV up, which is the classical barrier to capture without light. Any error in HSE06's gap passes into these energies.", "With the Fermi level at the valence-band top, the formation energy is 2.62 eV at a charge of −1. By these runs that charge is never stable, and in a larger cell the defect may not keep it.", "The remaining notes are on the crystal's structure and ground state.", "At its size, the gap in r²SCAN+rVV10 is typically 20 to 40% too narrow, by our tests, and can be under half the real one."]}, "run_times": {"this_property": ["Our DFT code, r²SCAN single point, 2 runs (3 atoms): 3 s (196 k-points) and 4 s (722 k-points) on 4 vCPUs (AMD EPYC).", "Our DFT code, r²SCAN single point with band energies, 3 runs (3 atoms): from 4 s (196 k-points, bands at 37 k-points) to 6 s (432 k-points, bands at 4 k-points) on 4 vCPUs (AMD EPYC), summing to 16 s.", "Our DFT code, HSE06 single point with band energies (3 atoms, 432 k-points, bands at 3 k-points): 39 s on 16 vCPUs (AMD EPYC).", "Our DFT code, r²SCAN DFPT Γ-point phonons, permittivity and Born charges with their ground state (3 atoms, 338 k-points, further k-points of its own for the field's response): 28 s on 4 vCPUs (AMD EPYC).", "pydefect, finite-size charge corrections, 17 runs: 2 to 3 s each on 4 vCPUs (AMD EPYC), summing to 41 s.", "Its runs, timed or not, include those on the perfect crystal, and any on an element, but not those behind its hull of competing phases."]}}